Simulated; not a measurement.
{"formula": "GaSe2", "space_group": "P-1", "property": "Seebeck coefficient against doping and temperature", "of": {"carriers": "holes"}, "method": {"name": "Boltzmann equation at a constant relaxation time, on HSE06's bands with spin–orbit coupling, as our own script fitted them to its levels and r²SCAN's", "program": "The DFT code and BoltzTraP2 26.3.1", "known_error": "In our tests on 16 doped crystals with gaps under 1 eV in r²SCAN, it missed 66 measured coefficients by 20 μV/K in the median, and nine in ten by under 70."}, "notes": ["BoltzTraP2 interpolated the bands from 650 k-points that symmetry leaves distinct, and misses further points near the edges by about 1 meV.", "Each mass is that of one parabolic band with as many holes and the same conductivity or Seebeck coefficient.", "The values without an axis are for grains of all orientations side by side. In so low a symmetry the axes are the conductivity's principal ones, which are found anew at each doping and temperature.", "While one sign of carrier conducts, the coefficient depends on how the relaxation time changes with energy, and not on its length. The second set of values has scattering in proportion to the density of states, which in doped crystals missed measurements by more, nearly always falling short, and sometimes had the wrong sign.", "The highest power factor is sought among the dopings of 10¹⁷ to 10²¹ per cm³ that give the coefficient the carriers' own sign, and leave the Fermi level within 0.5 eV of the gap.", "Doping only moves the Fermi level in the static crystal's bands, which is crude at 10²¹ per cm³. Phonon drag and polarons are left out, and whether the crystal can be so doped or so heated isn't calculated."], "caution": "Some of these results are doubtful; see the notes after them.", "values": {"net_doping_per_cm3": [1e+18, 1e+19, 1e+20, 1e+21], "seebeck_coefficient_microvolt_per_K": {"300 K": [664, 466, 271, 94], "600 K": [733, 535, 337, 142], "900 K": [746, 566, 368, 170]}, "seebeck_coefficient_with_scattering_by_density_of_states_microvolt_per_K": {"300 K": [611, 413, 224, 74], "600 K": [710, 512, 316, 140], "900 K": [514, 564, 370, 185]}, "seebeck_coefficient_by_axis_microvolt_per_K": {"best conducting": {"300 K": [676, 478, 283, 104], "600 K": [746, 547, 349, 153], "900 K": [757, 578, 380, 181]}, "second": {"300 K": [643, 445, 251, 84], "600 K": [717, 519, 321, 128], "900 K": [737, 551, 353, 154]}, "third": {"300 K": [661, 463, 264, 68], "600 K": [705, 506, 307, 107], "900 K": [708, 530, 332, 130]}}, "conductivity_over_relaxation_time_1e18_per_ohm_m_s": {"300 K": [0.015, 0.15, 1.4, 13], "600 K": [0.013, 0.13, 1.3, 11], "900 K": [0.011, 0.11, 1.1, 10]}, "conductivity_over_relaxation_time_by_axis_1e18_per_ohm_m_s": {"best conducting": {"300 K": [0.024, 0.24, 2.4, 25], "600 K": [0.023, 0.23, 2.3, 22], "900 K": [0.022, 0.22, 2.2, 21]}, "second": {"300 K": [0.012, 0.12, 1.2, 9.1], "600 K": [0.0089, 0.089, 0.87, 7.5], "900 K": [0.0074, 0.073, 0.72, 6.4]}, "third": {"300 K": [0.0074, 0.074, 0.73, 5.6], "600 K": [0.0056, 0.056, 0.54, 4.3], "900 K": [0.0043, 0.042, 0.41, 3.4]}}, "undoped_seebeck_coefficient_microvolt_per_K": {"900 K": -602}, "undoped_seebeck_coefficient_with_scattering_by_density_of_states_microvolt_per_K": {"900 K": -738}, "undoped_seebeck_coefficient_by_axis_microvolt_per_K": {"best conducting": {"900 K": -624}, "second": {"900 K": -612}, "third": {"900 K": -420}}, "undoped_conductivity_over_relaxation_time_1e18_per_ohm_m_s": {"900 K": 0.0033}, "undoped_conductivity_over_relaxation_time_by_axis_1e18_per_ohm_m_s": {"best conducting": {"900 K": 0.0068}, "second": {"900 K": 0.0021}, "third": {"900 K": 0.00092}}, "undoped_carriers_of_each_sign_per_cm3": {"900 K": 3.8e+16}, "fermi_level_below_the_valence_band_top_eV": {"300 K": [-0.14, -0.08, -0.01, 0.08], "600 K": [-0.33, -0.21, -0.08, 0.06], "900 K": [-0.53, -0.35, -0.17, 0.03]}, "conductivity_mass_in_electron_masses": {"300 K": [1.9, 1.9, 2.0, 2.2], "600 K": [2.2, 2.2, 2.3, 2.5], "900 K": [2.5, 2.5, 2.5, 2.7]}, "seebeck_mass_in_electron_masses": {"300 K": [3.8, 3.8, 3.8, 3.4], "600 K": [3.2, 3.2, 3.2, 2.8], "900 K": [2.7, 2.7, 2.7, 2.4]}, "highest_power_factor_over_relaxation_time_1e10_W_per_m_K2_s": {"300 K": 14, "600 K": 24, "900 K": 30}, "doping_at_that_power_factor_per_cm3": {"300 K": 4e+20, "600 K": 6e+20, "900 K": 8e+20}, "seebeck_coefficient_at_that_power_factor_microvolt_per_K": {"300 K": 158, "600 K": 180, "900 K": 186}, "gap_of_these_bands_eV": 1.34}, "structure": {"cell": {"a": 3.851, "b": 5.271, "c": 7.83, "alpha": 100.43, "beta": 96.9, "gamma": 96.34}, "sites": [["Ga", "2i", 0.2134, 0.5027, 0.3329], ["Se", "2i", 0.1622, 0.6969, 0.0879], ["Se", "2i", 0.3184, 0.779, 0.6308]], "relaxed_in": "r²SCAN+rVV10", "starting_structure": "a calculated one from the Alexandria database"}, "ground_state": {"method": "r²SCAN+rVV10", "program": "dft", "energy_above_hull_meV_per_atom": 89, "magnetic_order": "none"}, "notes_on_the_results": {"notes": ["The bands are r²SCAN's, corrected by a fit to HSE06's own levels at 53 k-points. Near the edges the fit misses a point that is left out of it by about 2 meV, on average.", "The bands have a gap of 1.34 eV, against a gap of 0.75 eV in r²SCAN with spin–orbit coupling.", "Within 0.3 eV of their top, the valence bands have maxima at a point near k = (0.09, 0.32, 0) (2 valleys). Here k is in the reciprocal axes of the conventional cell. Valleys with a barrier of under 15 meV between them count as one.", "The undoped crystal's own electrons and holes change the coefficient by 10 μV/K or more up to 10¹⁸ per cm³ at 900 K, and the second set's often at heavier doping and lower temperature too. Those values hang on the gap, and on giving electrons and holes the same relaxation time.", "The undoped values hang on the gap, and the coefficient above all on the assumption that electrons and holes have the same relaxation time. At 900 K they hold only for a perfect crystal, since a real one's defects can outnumber so few carriers. At 300 and 600 K the gap is too wide for the sums to give them.", "The remaining notes are on the crystal's structure and ground state.", "At its size, the gap in r²SCAN+rVV10 is typically 20 to 40% too narrow, by our tests, and can be under half the real one."]}, "run_times": {"this_property": ["r²SCAN single point, 2 runs (6 atoms): 8 s (72 k-points) and 10 s (240 k-points) on 4 vCPUs.", "r²SCAN single point with band energies (6 atoms, 162 k-points, bands at 414 k-points): 9 s on 16 vCPUs (AMD EPYC).", "r²SCAN single point with band energies, 3 runs (6 atoms, 162 k-points): from 12 s (bands at 39 k-points) to 13 s (bands at 15 k-points) on 4 vCPUs (AMD EPYC), summing to 38 s.", "r²SCAN+SOC single point with band energies, 8 runs (6 atoms, 140 k-points): from 13 s (bands at 16 k-points) to 39 s (bands at 149 k-points) on 16 vCPUs, summing to 3.7 min.", "Gaussian-process model of a hybrid's correction to the bands, 3 runs: 2 s each on 4 vCPUs (AMD EPYC), summing to 6 s.", "HSE06+SOC single point with band energies, 2 runs (6 atoms, 30 k-points, light settings): 97 s (bands at 16 k-points) and 1.7 min (bands at 21 k-points) on 16 vCPUs (Intel Xeon).", "BoltzTraP2, band interpolation and Boltzmann transport (6 atoms, 4 bands, 650 irreducible k-points): 11 s on 4 vCPUs (AMD EPYC).", "BoltzTraP2, band interpolation and search for valleys (6 atoms, 4 bands, 650 irreducible k-points): 9 s on 4 vCPUs (AMD EPYC).", "Together these used 2.0 vCPU-hours."]}}